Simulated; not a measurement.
{"formula": "VF3", "space_group": "C2/c", "property": "orbital make-up of the electronic states", "method": {"name": "r²SCAN+U (U = 1 eV on V), with Löwdin's projections of the states", "program": "our DFT code", "known_error": "In our tests on eleven compounds of Cr to Ni, VASP's U, which acts on other orbitals than our DFT code's, gave the d states 1 to 9 points more of the valence edge, in one made the lowest empty state another band's, and moved the d states' centre up by up to 0.4 eV and the anion's p down by up to 0.6 in the five where those were compared, while another choice of orbitals often changes a share by 10 to 60% of itself."}, "notes": ["Our DFT code projects the states on free atoms' orbitals, made orthogonal by Löwdin's method, and our own script averages over energy, so counts and shares are approximate.", "A shell's centre is the mean energy of the middle 80% of its filled states, over all its element's atoms, and its marks are the means around their 10% and 90% points. Its count includes its share of the bonds, so a formally empty shell has one too.", "What a shell has below the lowest energy that is counted, as in the 2s bands of N, O and F, is left out, so its count can be short.", "Energies are from the valence-band top, and states are counted down to −12 eV. A shell may have gaps between its marks, so its centre is a mean and needn't be a level. Weight in a distant band can pull a mark far out, and the centre too.", "The U lowers the filled states of the shell that it acts on and raises the empty ones, so these figures depend on its size.", "The shares of the highest filled and the lowest empty state are means over any states that are degenerate with them. Those within 0.3 eV can differ, since a flatter band nearby can outweigh that state.", "The rest of the states lies in shells that aren't named, such as most elements' outer s, or in no orbital, as between the atoms. Most metals' empty p shells aren't projected on, so their neighbours' counts and shares take in part of that weight.", "The remaining notes are on the crystal's structure and ground state.", "The crystal's structure is within 0.1 Å of space group R-3c.", "In our tests on five chlorides and bromides, the gap in r²SCAN with a U was up to 1.5 eV too narrow. We have tested no fluoride, whose gap may be several eV too narrow.", "r²SCAN+U can choose the wrong magnetic order, or give one to a crystal that really has none.", "With a U, an order of the d orbitals can distort a crystal far more than it really does."], "caution": "The crystal's structure or ground state is in some doubt; see the notes after the results.", "values": {"filled_shells": {"V 3d": {"electrons_per_atom": 2.9, "centre_eV": -2.51, "lower_mark_eV": -6.6, "upper_mark_eV": -0.2}, "F 2p": {"electrons_per_atom": 5.6, "centre_eV": -5.05, "lower_mark_eV": -6.6, "upper_mark_eV": -3.9}}, "shares_within_0.3_eV_of_the_valence_band_top_percent": {"V 3d": 80, "F 2p": 18, "the rest": 2}, "shares_within_0.3_eV_of_the_conduction_band_bottom_percent": {"V 3d": 88, "F 2p": 11, "the rest": 1}, "shares_of_the_highest_filled_state_percent": {"V 3d": 79, "F 2p": 19, "the rest": 3}, "shares_of_the_lowest_empty_state_percent": {"V 3d": 90, "F 2p": 9, "the rest": 1}}, "structure": {"cell": {"a": 8.773, "b": 5.111, "c": 5.329, "beta": 122.66}, "sites": [["V", "4c", 0.25, 0.25, 0], ["F", "4e", 0, 0.6372, 0.25], ["F", "8f", 0.194, 0.0651, 0.2531]], "relaxed_in": "r²SCAN+U (U = 1 eV on V)", "starting_structure": "a measured one from the Crystallography Open Database"}, "ground_state": {"method": "r²SCAN+U", "program": "our DFT code", "energy_above_hull_meV_per_atom": 0, "magnetic_order": "antiferromagnetic"}, "notes_on_the_results": {"notes": ["The remaining notes are on the crystal's structure and ground state.", "The crystal's relaxation began in space group R-3c with 8 atoms in the primitive cell, and didn't keep that symmetry.", "The electrons with a U may settle in several states, and this is the lowest that a search found in this cell."]}, "run_times": {"this_property": ["Our DFT code, r²SCAN+U single point with density of states (16 atoms, 100 k-points, 968-point k-mesh for the density of states, spin-polarised): 43 s on 16 vCPUs (Intel Xeon)."]}}